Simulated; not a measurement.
{"formula": "Sc2HfSb3", "space_group": "I4/mmm", "property": "optical response and colour of a metal", "method": {"name": "r²SCAN+rVV10", "program": "dft", "known_error": "In our tests on 21 metals, its reflectance near 633 nm missed the measured one by 4 percentage points in the median, but by 19 to 28 in copper, TiN and AuAl₂, and in an earlier test by 38 in VN."}, "notes": ["The spectrum is that of independent particles, without local fields or spin–orbit coupling. The free electrons' damping isn't calculated, but taken as 0.1 eV. The transitions between bands are smeared by 0.1 eV, and their lifetimes, which would smooth peaks and dips, are left out.", "A reflectance is a flat surface's at normal incidence, and the colour is that of its mirror reflection in daylight. They and ε are means over polarisations. The film is free-standing and has that mean ε, and the sunlight is AM1.5G. The sphere is far smaller than the wavelength, and a value for a range is a mean over photon energy.", "The lowest plasmon is taken as the first energy at which ε₁ rises through zero with an ε₂ under 2, or under 5 if that zero is sharp. The strongest peak of energy loss can lie far higher. Over 8 eV ε₁ often grazes zero, so the plasmon can be many eV wide, and another zero could have counted. Its energy hasn't been tested against measurement."], "values": {"unscreened_plasma_energy_of_free_electrons_eV": 3.98, "polarisation_of_plasmon_and_onset": "none, as they are those of the mean ε", "lowest_plasmon_eV": 16.47, "interband_onset_eV": null, "reflectance_percent": {"450 nm": 44, "550 nm": 43, "633 nm": 41, "650 nm": 40}, "permittivity_at_633_nm": {"ε1": 9.0, "ε2": 13}, "interband_ε2": {"0.5 eV": 12, "0.75 eV": 10, "1 eV": 10, "1.25 eV": 10, "1.5 eV": 13, "2 eV": 13, "3 eV": 15, "5 eV": 8.5}, "colour_CIELAB": {"L*": 71, "a*": -1, "b*": -2, "C*": 2}, "sunlight_absorbed_by_an_opaque_piece_percent": 55, "daylight_through_a_10_nm_film_percent": 30, "width_of_hyperbolic_range_eV": 0.0, "absorption_of_a_small_sphere_in_water_um2_per_um3": {"400 to 700 nm": 12, "700 to 1350 nm": 7.5}, "mean_interband_ε2_from_800_to_2500_nm": 11}, "structure": {"cell": {"a": 4.118, "c": 17.449}, "sites": [["Sc", "4e", 0, 0, 0.3324], ["Hf", "2a", 0, 0, 0], ["Sb", "2b", 0, 0, 0.5], ["Sb", "4e", 0, 0, 0.1654]], "relaxed_in": "r²SCAN+rVV10", "starting_structure": "a calculated one from the Alexandria database"}, "ground_state": {"method": "r²SCAN+rVV10", "program": "dft", "energy_above_hull_meV_per_atom": 48, "magnetic_order": "none"}, "notes_on_the_results": {"notes": ["The mean ε₁ first rises through zero at 0.99 eV, but with an ε₂ of 12 that is too damped to count as a plasmon. The lowest zero that is sharp, or has little loss, is the plasmon at 16.47 eV.", "Up to 8 eV, the mean ε₂ of the transitions between bands has a local peak of 15 at 2.8 eV. It is already over 1 at 0.3 eV, the lowest energy that is looked at, so no onset is given. A clear window, in which it stays under 1 just above the plasmon, is looked for only where the plasmon lies under 5 eV.", "Between 0.5 and 5 eV, a small sphere of it in water absorbs with its most prominent peak at 1.01 eV, where its cross-section for each volume is 8.2 μm² per μm³ and ε is 0.09 + 12i for the polarisation that absorbs most. By 5 eV that cross-section has risen further, to 63. The sphere's plasmon needs ε₁ near −3.5 and a small ε₂.", "From 6.08 eV to 6.35 eV, ε₁ is negative for one polarisation and positive for another, and that is the widest of several such stretches. But to count as hyperbolic it has to be larger in size than ε₂ in both, and no such range is 0.05 eV wide. Within that stretch it comes nearest at 6.16 eV, where ε is −0.55 + 6.4i across c and 0.35 + 6.2i along c."]}, "run_times": {"this_property": ["r²SCAN+rVV10 single point with independent-particle optics (6 atoms, 512 k-points, 105 bands, k·p interpolation between the k-points): 1.8 min on 4 vCPUs (AMD EPYC)."]}}